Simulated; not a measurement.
{"formula": "NaTlCd2O4", "space_group": "I4/mmm", "property": "spin–orbit splittings at the band edges", "method": {"name": "r²SCAN with spin–orbit coupling", "program": "dft", "known_error": "In our tests on 11 semiconductors with no atom heavier than tellurium, r²SCAN's split-off energies were typically 5% under the measured ones (in Carrier and Wei, arXiv:cond-mat/0403409), while its gaps are usually too narrow, and its spin splittings have had only one test against measurement (Sakano et al., arXiv:1205.3005)."}, "notes": ["The bands, and so the gap, were made self-consistent with spin–orbit coupling, with no atom moved.", "The crystal has an inversion, which with time reversal keeps every level twofold, so no band's spins are split.", "Coordinates of k are in the reciprocal axes of the conventional cell.", "The remaining notes are on the crystal's structure and ground state.", "The gap of an oxide of Zn, Cd, In or tetravalent Sn in r²SCAN is often half the real one."], "values": {"r²SCAN_gap_without_the_coupling_eV": 0.14, "r²SCAN_gap_with_the_coupling_eV": 0.14, "valence_top_at": "zone-boundary point k = (0.5, 0.5, 0)", "conduction_bottom_at": "Γ", "valence_spin_splitting_meV": 0, "valence_spin_splitting_coefficient_α_eV_Å": 0, "conduction_spin_splitting_meV": 0, "conduction_spin_splitting_coefficient_α_eV_Å": 0}, "structure": {"cell": {"a": 4.733, "c": 9.324}, "sites": [["Na", "2a", 0, 0, 0], ["Tl", "2b", 0, 0, 0.5], ["Cd", "4d", 0, 0.5, 0.25], ["O", "4c", 0, 0.5, 0], ["O", "4e", 0, 0, 0.2635]], "relaxed_in": "r²SCAN", "starting_structure": "a calculated one from the Alexandria database"}, "ground_state": {"method": "r²SCAN", "program": "dft", "energy_above_hull_meV_per_atom": 17, "magnetic_order": "none"}, "notes_on_the_results": {"notes": ["Without the coupling, neither edge is a threefold level that lies clear of the other bands, so no split-off energy is given."]}, "run_times": {"this_property": ["r²SCAN+SOC single point with band energies (8 atoms, 128 k-points, with a search for the band edges over many further k-points): 10 s on 16 vCPUs (AMD EPYC)."]}}